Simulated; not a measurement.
{"formula": "K3ScSb2Se6", "space_group": "C2/m", "property": "orbital make-up of the electronic states", "method": {"name": "r²SCAN+rVV10, with Löwdin's projections of the states", "program": "our DFT code", "known_error": "In our tests on 61 crystals, our DFT code and VASP agreed within 0.05 eV on a centre and 1 point on a share nine times in ten, but another choice of orbitals often changes a share by 10 to 60% of itself, and typically moves a centre by 0.1 eV, or by 0.3 for an early metal's d and 0.7 for a metal's p."}, "notes": ["Our DFT code projects the states on free atoms' orbitals, made orthogonal by Löwdin's method, and our own script averages over energy, so counts and shares are approximate.", "A shell's centre is the mean energy of the middle 80% of its filled states, over all its element's atoms, and its marks are the means around their 10% and 90% points. Its count includes its share of the bonds, so a formally empty shell has one too.", "Energies are from the valence-band top, and states are counted down to −17 eV. A shell may have gaps between its marks, so its centre is a mean and needn't be a level. Weight in a distant band can pull a mark far out, and the centre too.", "The shares of the highest filled and the lowest empty state are means over any states that are degenerate with them. Those within 0.3 eV can differ, since a flatter band nearby can outweigh that state.", "The rest of the states lies in shells that aren't named, such as most elements' outer s, or in no orbital, as between the atoms. Most metals' empty p shells aren't projected on, so their neighbours' counts and shares take in part of that weight.", "The d shell of Sc is wide enough to take in part of the neighbours' states, so its weight in the filled states can be too high.", "These states are calculated without spin–orbit coupling, which would split Sb 5p and Se 4p.", "The remaining notes are on the crystal's structure and ground state.", "The gap in r²SCAN+rVV10 is typically 20 to 30% too narrow, by our tests."], "structure": {"cell": {"a": 7.153, "b": 12.386, "c": 7.893, "beta": 107.6}, "sites": [["K", "2a", 0, 0, 0], ["K", "4g", 0, 0.3283, 0], ["Sc", "2d", 0, 0.5, 0.5], ["Sb", "4h", 0, 0.1661, 0.5], ["Se", "4i", 0.2493, 0, 0.7053], ["Se", "8j", 0.2275, 0.3403, 0.7034]], "relaxed_in": "r²SCAN+rVV10", "starting_structure": "a calculated one from the Alexandria database"}, "values": {"filled_shells": {"K 3p": {"electrons_per_atom": 6.0, "centre_eV": -13.93, "lower_mark_eV": -14.1, "upper_mark_eV": -13.6}, "Sc 3d": {"electrons_per_atom": 1.6, "centre_eV": null, "lower_mark_eV": null, "upper_mark_eV": -0.7}, "Sb 5s": {"electrons_per_atom": 1.9, "centre_eV": -8.02, "lower_mark_eV": -12.2, "upper_mark_eV": -0.5}, "Sb 5p": {"electrons_per_atom": 2.3, "centre_eV": null, "lower_mark_eV": null, "upper_mark_eV": -2.6}, "Se 4p": {"electrons_per_atom": 4.8, "centre_eV": -2.27, "lower_mark_eV": -4.4, "upper_mark_eV": -0.9}}, "shares_within_0.3_eV_of_the_valence_band_top_percent": {"Se 4p": 75, "Sb 5s": 18, "Sc 3d": 3, "Sb 5p": 1, "the rest": 3}, "shares_within_0.3_eV_of_the_conduction_band_bottom_percent": {"Sb 5p": 57, "Se 4p": 21, "Sc 3d": 3, "the rest": 19}, "shares_of_the_highest_filled_state_percent": {"Se 4p": 78, "Sb 5s": 19, "the rest": 3}, "shares_of_the_lowest_empty_state_percent": {"Sb 5p": 57, "Se 4p": 19, "the rest": 24}}, "ground_state": {"method": "r²SCAN+rVV10", "program": "our DFT code", "energy_above_hull_meV_per_atom": 13, "magnetic_order": "none"}, "notes_on_the_results": {"notes": ["Part of Sc 3d lies far down, among the s bands, which pull its lower mark down to −8.4 eV, and can pull its centre too, which comes out at −2.31 eV, so neither is given as a value.", "Part of Sb 5p lies far down, among the s bands, which pull its lower mark down to −10.8 eV, and can pull its centre too, which comes out at −4.24 eV, so neither is given as a value.", "The highest energy at which K 3p holds most of the states is −13.76 eV, with no empty range between that and the next filled states."]}, "run_times": {"this_property": ["Our DFT code, r²SCAN+rVV10 single point with density of states (12 atoms, 100 k-points, 800-point k-mesh for the density of states): 78 s on 16 vCPUs (Intel Xeon)."]}}